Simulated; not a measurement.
{"formula": "Ba2Cu3O4I2", "space_group": "I4/mmm", "property": "relaxed structure and formation energy", "method": {"name": "r²SCAN", "program": "dft", "known_error": "On oxides and halides in our tests, it missed measured formation enthalpies by 0.07 eV per atom and volumes by 1% on average. Its competing phases and elements may have used any of our builds. Put on one zero, their energies agreed within 0.13 meV per atom in nine of ten, but about one magnetic run in fifty ended in another state."}, "notes": ["A learned potential took the relaxation's first steps, and DFT finished it. No distortion of lower symmetry was looked for, except any that an order of spins or orbitals brings, so the crystal may be unstable against one.", "The values with spin–orbit coupling rest on a further run, with no atom moved and the spins started along c. All the others leave it out.", "The hull is built from a list of measured and predicted phases of these elements, in the same method. Most of those were relaxed by a learned potential and then loosely by DFT, which in a few left the potential's cell as it was.", "In our tests the cohesive energies of 22 transition metals missed by 0.4 eV per atom on average, and a compound carries its elements' errors in proportion.", "The states at the Fermi level are averaged over about 0.1 eV.", "A label such as Cu1 counts that element's sites, in the structure's order.", "The formation energy is relative to bcc Ba, fcc Cu, O₂ molecules and solid I₂.", "Our list of phases has no other structure of this formula, so none was compared.", "Without a U, r²SCAN can turn an insulating oxide or halide with moments into a metal.", "r²SCAN can give a metal moments that are too large, or that the real one lacks, and can choose the wrong order."], "caution": "Some of these results are doubtful; see the notes after them.", "structure": {"cell": {"a": 5.569, "c": 16.031}, "sites": [["Ba", "4e", 0, 0, 0.38], ["Cu", "2a", 0, 0, 0], ["Cu", "4c", 0, 0.5, 0], ["O", "8h", 0.245, 0.245, 0], ["I", "4d", 0, 0.5, 0.25]], "relaxed_in": "r²SCAN", "before_relaxation": {"source": "a calculated one, made by putting other elements into a structure from the Materials Project or the Crystallography Open Database and relaxing it with the learned potential PET-OMat", "space_group": "I4/mmm", "cell": {"a": 5.628, "c": 16.225}, "sites": [["Ba", "4e", 0, 0, 0.3796], ["Cu", "2a", 0, 0, 0], ["Cu", "4c", 0, 0.5, 0], ["O", "8h", 0.2431, 0.2431, 0], ["I", "4d", 0, 0.5, 0.25]]}}, "values": {"formation_energy_eV_per_atom": -1.515, "energy_above_hull_meV_per_atom": 36, "cohesive_energy_eV_per_atom": 4.21, "band_gap_eV": 0.0, "states_at_fermi_level_per_eV_per_atom": 0.14, "unenhanced_sommerfeld_coefficient_mJ_per_K2_per_mol_of_atoms": 0.33, "density_g_per_cm3": 5.23, "volume_Å3_per_atom": 22.6, "magnetic_order": "ferrimagnetic", "kind_of_order_is_decided_in_this_method": false, "net_moment_μB_per_formula_unit": 0.92, "formation_energy_with_spin_orbit_eV_per_atom": -1.51, "band_gap_with_spin_orbit_eV": 0.0, "states_at_fermi_level_with_spin_orbit_per_eV_per_atom": 0.14, "dimensions_of_bonding": 3, "is_polar": false, "nearest_neighbours_Å": {"Cu–O": 1.93, "Ba–O": 2.78, "Ba–I": 3.48}, "neighbours": {"Ba": "4 O at 2.78 Å, 4 Cu at 3.38 Å and 4 I at 3.48 Å", "Cu1": "4 O at 1.93 Å [CuO₄ square]", "Cu2": "4 O at 1.97 Å [CuO₄ square]", "O": "3 Cu (1 at 1.93 and 2 at 1.97 Å) and 2 Ba at 2.78 Å", "I": "4 Ba at 3.48 Å"}, "shortest_distances_of_other_pairs_Å": {"Cu–Cu": 2.78, "Ba–Ba": 3.85}, "lowest_mixture_of_other_formulas": [{"formula": "CuO", "space_group": "C2/c", "share_of_atoms": 0.545, "formation_energy_eV_per_atom": -0.771, "structure_is_from": "the Materials Project"}, {"formula": "Ba2OI2", "space_group": "Ibam", "share_of_atoms": 0.455, "formation_energy_eV_per_atom": -2.487, "structure_is_from": "the Materials Project"}], "energy_above_that_mixture_meV_per_atom": 36}, "notes_on_the_results": {"notes": ["Through its 4 O and 4 I, Ba shares a face with 1 Ba, edges with 4 Ba and 4 Cu, and corners with 4 Ba and 4 Cu. Through its 4 O, Cu1 shares edges with 4 Cu, and corners with 8 Ba. Through its 4 O, Cu2 shares edges with 4 Ba and 2 Cu, and corners with 4 Cu (Cu–O–Cu 178°).", "The magnetic order is undecided, since the lowest states are too close to rank with confidence.", "It has no gap, as the valence and conduction bands overlap, by at least 0.25 eV.", "With spin–orbit coupling it has no gap, as the valence and conduction bands, of both spins together, overlap by at least 0.26 eV. Without it there is none, as they overlap by at least 0.25 eV. The two overlaps come from different k-points, so a change in them needn't all be the coupling's."]}, "run_times": {"relaxation_and_ground_state": ["r²SCAN single point, 15 runs: from 5 s (11 atoms, 72 k-points, light settings) to 31 s (22 atoms, 36 k-points, spin-polarised, light settings) on 4 vCPUs (AMD EPYC), summing to 3.6 min.", "r²SCAN single point, 3 runs (spin-polarised): from 17 s (11 atoms, 392 k-points) to 44 s (22 atoms, 196 k-points) on 16 vCPUs (Intel Xeon), summing to 94 s.", "r²SCAN relaxation, 3 runs (spin-polarised): from 13 s (11 atoms, 147 k-points, 7 steps) to 41 s (22 atoms, 100 k-points, 5 steps) on 16 vCPUs (Intel Xeon), summing to 83 s.", "r²SCAN single point with band energies, 3 runs (11 atoms, 392 k-points, spin-polarised): from 21 s (bands at 27 k-points) to 51 s (bands at 143 k-points) on 16 vCPUs (Intel Xeon), summing to 96 s.", "r²SCAN single point with density of states (11 atoms, 72 k-points, 576-point k-mesh for the density of states, spin-polarised): 34 s on 16 vCPUs (Intel Xeon).", "r²SCAN+SOC single point with density of states (11 atoms, 72 k-points, 576-point k-mesh for the density of states): 51 s on 16 vCPUs (AMD EPYC).", "r²SCAN+SOC single point with band energies (11 atoms, 72 k-points, bands at 13 k-points): 35 s on 16 vCPUs (Intel Xeon).", "Together these used 2.0 vCPU-hours."]}}